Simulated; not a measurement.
{"formula": "CoAuSnSe3", "space_group": "Cmcm", "property": "Mössbauer parameters", "of": {"nucleus": "119Sn"}, "method": {"name": "r²SCAN", "program": "dft", "known_error": "In our tests its isomer shifts missed 27 measured ones by 0.12 mm/s on average, and its splittings were typically a quarter off, and too large for tin(II)."}, "notes": ["The parameters are for atoms at rest. Velocities are for the γ ray of 23.87 keV. The splitting has the sign of eQVzz, for the excited level's tabulated quadrupole moment Q of −132 mb (Stone, IAEA, INDC(NDS)-0833, 2021).", "The hyperfine field rests on the calculated magnetic order, leaves out its orbital and dipolar parts, and isn't given as a value. At Sb in Pd₂MnSb it was 15% too large (Phys. Rev. C 13, OSTI 7362589).", "The isomer shift is against CaSnO₃ or SnO₂, from the density at the nucleus by a straight line that is fitted to the measured shifts of 27 sites. How well it ranks similar crystals hasn't been tested.", "Spin–orbit coupling is left out, which can move the gradients at and beside Au and Sn. In our tests it moved some heavy elements' by next to nothing, and Bi's in Bi₂Se₃ by over half.", "The gradients are those of the magnetic state, whose order, uneven filling of the orbitals or slight distortion can give a site a gradient or an asymmetry that the structure's symmetry forbids.", "Where the asymmetry is near 1, the signs and Vzz's axis say little.", "The remaining notes are on the crystal's structure and ground state.", "Without a U, r²SCAN can turn an insulating sulfide or selenide with moments into a metal, as r²SCAN did GaV₄S₈ in our tests, though most such metals had no gap in HSE06 either.", "r²SCAN can give a metal moments that are too large, or that the real one lacks, and can choose the wrong order."], "structure": {"cell": {"a": 3.716, "b": 13.927, "c": 10.082}, "sites": [["Co", "4a", 0, 0, 0], ["Au", "4c", 0, 0.3302, 0.25], ["Sn", "4c", 0, 0.6782, 0.25], ["Se", "4c", 0, 0.036, 0.25], ["Se", "8f", 0, 0.3889, 0.0172]], "relaxed_in": "r²SCAN", "starting_structure": "a calculated one from the Open Quantum Materials Database"}, "values": {"sites": {"Sn": {"isomer_shift_mm_per_s": 2.5, "quadrupole_splitting_mm_per_s": 1.11, "Vzz_1e21_V_per_m2": -11.8, "asymmetry": 0.9, "Vzz_axis": "along b", "contact_hyperfine_field_T": null}}}, "ground_state": {"method": "r²SCAN", "program": "dft", "energy_above_hull_meV_per_atom": 90, "magnetic_order": "antiferromagnetic"}, "notes_on_the_results": {"notes": ["At Sn the calculation gives a contact hyperfine field of size 11.2 T.", "By Löwdin's projections, Sn's valence shell holds 1.63 s and 2.12 p electrons, of which the p orbital along the axis of Vzz holds 0.83 electrons, and the two across it 0.65 each on average. These counts move charge from anions to cations, so they compare only between sites with like neighbours, and to about 0.03 electron. In our tests an imbalance of under 0.2 electron followed the gradient poorly. In a few test crystals an s electron was worth about +3.6 mm/s of shift, and a p electron −0.4."]}, "run_times": {"this_property": ["r²SCAN single point with electric field gradients, 2 runs (24 atoms, spin-polarised): 2.5 min (192 k-points) and 4.7 min (392 k-points) on 16 vCPUs (AMD EPYC).", "r²SCAN single point (24 atoms, 240 k-points, spin-polarised): 3.3 min on 16 vCPUs (AMD EPYC).", "Together these used 2.8 vCPU-hours."]}}